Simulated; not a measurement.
{"formula": "K2BiPaO6", "space_group": "Fm-3m", "property": "band gap", "method": {"name": "HSE06, without phonons or spin–orbit coupling, but for the values that name the coupling", "program": "dft", "known_error": "In our three tests on gaps that end in an empty f level, HSE06 without spin–orbit coupling lay 0 to 1.1 eV above the measured optical gap."}, "notes": ["The change that spin–orbit coupling makes to the gap is from HSE06 made self-consistent with it.", "The remaining notes are on the crystal's structure and ground state.", "Few compounds of Pa have been made, so a missing competing phase is likelier than usual."], "values": {"band_gap_eV": 3.12, "gap_type": "indirect", "valence_top_at": "L", "conduction_bottom_at": "X", "least_direct_gap_eV": 3.23, "least_direct_gap_at": "X", "band_gap_with_spin_orbit_eV": 2.81, "least_direct_gap_with_spin_orbit_eV": 3.29}, "structure": {"cell": {"a": 8.521}, "sites": [["K", "8c", 0.25, 0.25, 0.25], ["Bi", "4a", 0, 0, 0], ["Pa", "4b", 0.5, 0.5, 0.5], ["O", "24e", 0.2471, 0, 0]], "relaxed_in": "r²SCAN", "starting_structure": "a calculated one from the Alexandria database"}, "ground_state": {"method": "r²SCAN", "program": "dft", "energy_above_hull_meV_per_atom": 0, "band_gap_eV": 2.21, "band_gap_with_spin_orbit_eV": 1.94, "magnetic_order": "none"}, "run_times": {"this_property": ["HSE06 single point with band energies, 2 runs (10 atoms): 16 s (4×4×4 k-mesh, bands at 1 k-point) and 17 s (3×3×3 k-mesh, bands at 2 k-points) on 16 vCPUs (Intel Xeon).", "HSE06+SOC single point with band energies (10 atoms, 3×3×3 k-mesh, bands at 2 k-points): 38 s on 16 vCPUs (AMD EPYC).", "Together these used 19 vCPU-minutes."]}}